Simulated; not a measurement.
{"formula": "C16H11NO3", "space_group": "P-1", "property": "refractive index and optical absorption", "method": {"name": "r²SCAN+rVV10 by independent particles, moved to HSE06's gap, without excitons, local fields, phonons or spin–orbit coupling", "program": "dft", "known_error": "In our tests on three crystals of molecules or rare-gas atoms the refractive index was 6 to 9% too high, partly because their relaxed cells are denser than the measured ones."}, "notes": ["Local fields, which are strong in a molecule or a molecular ion, would lower the index most along its bonds, and can halve the birefringence, though they hardly changed a carbonate's.", "The onsets rest on HSE06's gap, which is too narrow in such crystals, and leave out excitons, which lower a real edge and so take back much of that error, or reverse it. In our two tests, that gap lay 0.3 and 0.4 eV above the measured edge of absorption.", "Coordinates of k are in the reciprocal axes of the conventional cell."], "caution": "Some of these results are doubtful; see the notes after them.", "values": {"refractive_index_at_long_wavelengths": 2.13, "electronic_permittivity": 4.56, "refractive_index_at_589_nm": 1.88, "refractive_index_at_589_nm_by_polarisation": {"at 44° from a": 1.43, "at 45° from c": 1.97, "at 22° from b": 2.23}, "birefringence_at_long_wavelengths": 0.906, "birefringence_at_589_nm": 0.807, "abbe_number": null, "onset_of_direct_absorption_at_1_per_μm_eV": 1.47, "onset_above_band_gap_eV": 0.04, "onset_of_direct_absorption_at_10_per_μm_eV": 1.53, "direct_absorption_at_589_nm_per_μm": 9.1, "efficiency_of_an_ideal_solar_cell_0.5_μm_thick_by_direct_absorption_percent": 31.5}, "structure": {"cell": {"a": 3.646, "b": 12.265, "c": 14.151, "alpha": 112.41, "beta": 92.71, "gamma": 94.89}, "sites": [["C", "2i", 0.0054, 0.278, 0.2612], ["C", "2i", 0.0133, 0.1317, 0.336], ["C", "2i", 0.0812, 0.8382, 0.7456], ["C", "2i", 0.168, 0.3894, 0.7673], ["C", "2i", 0.1824, 0.3438, 0.6591], ["C", "2i", 0.1977, 0.3623, 0.3508], ["C", "2i", 0.1971, 0.2165, 0.4266], ["C", "2i", 0.2885, 0.3615, 0.9309], ["C", "2i", 0.2976, 0.3191, 0.8251], ["C", "2i", 0.291, 0.332, 0.433], ["C", "2i", 0.3057, 0.2353, 0.6066], ["C", "2i", 0.4023, 0.2953, 0.9853], ["C", "2i", 0.4263, 0.2087, 0.7738], ["C", "2i", 0.4507, 0.1644, 0.6632], ["C", "2i", 0.4628, 0.8583, 0.1713], ["C", "2i", 0.4758, 0.8151, 0.0659], ["H", "2i", 0.0564, 0.9579, 0.6685], ["H", "2i", 0.0512, 0.6114, 0.8058], ["H", "2i", 0.0731, 0.3944, 0.6183], ["H", "2i", 0.1913, 0.4468, 0.9702], ["H", "2i", 0.2282, 0.9031, 0.8154], ["H", "2i", 0.2809, 0.4507, 0.3537], ["H", "2i", 0.3661, 0.0934, 0.4815], ["H", "2i", 0.3632, 0.943, 0.2127], ["H", "2i", 0.3948, 0.3293, 0.0677], ["H", "2i", 0.3846, 0.8653, 0.0223], ["H", "2i", 0.4512, 0.3968, 0.5004], ["O", "2i", 0.0348, 0.4839, 0.8151], ["O", "2i", 0.0996, 0.6975, 0.8196], ["O", "2i", 0.4159, 0.9279, 0.3845], ["N", "2i", 0.2992, 0.1783, 0.5047]], "relaxed_in": "r²SCAN+rVV10", "starting_structure": "a measured one from the Crystallography Open Database"}, "ground_state": {"method": "r²SCAN+rVV10", "program": "dft", "energy_above_hull_meV_per_atom": 216, "magnetic_order": "none"}, "notes_on_the_results": {"notes": ["Every transition is moved up by 0.49 eV, which makes the least direct gap 1.43 eV, as in HSE06. That is also its band gap.", "The transition across r²SCAN+rVV10's least direct gap, at the zone-boundary point k = (0, 0, 0.5), is forbidden or nearly so: its Kane energy 2|p|²/m is under 0.01 eV. No transition at that point up to 3.0 eV higher has a mean Kane energy of 1 eV.", "Some polarisation reaches 1 per μm at 1.46 eV, and each has done so by 2.63 eV. But they don't all reach it at once until 2.83 eV.", "Up to 8 eV, the mean ε₂, smoothed by 0.1 eV, has 7 peaks, of which the lowest in energy and the most prominent are 4.7 at 1.6 eV, 2.9 at 3.7 eV, 4.6 at 5.9 eV and 1.8 at 7.4 eV.", "Light of 589 nm lies above the direct gap, so the index there is the real part of a complex one, which we haven't tested and which can change fast with the wavelength. The mean index rises by 0.0973 from 656 to 486 nm, for an Abbe number of 9.1, which doesn't count, since the crystal absorbs at or near those wavelengths.", "Sunlight (AM1.5G) offers 31.7 mA/cm² above the band gap of 1.43 eV, of which a film 500 nm thick on a mirror, with no reflection at its front, absorbs 30.2. With only the radiative loss of a perfect absorber with that gap, a film's efficiency would be 31.5%.", "The remaining notes are on the crystal's structure and ground state.", "Its volume ends 8% smaller than in the measured structure from which it began. The calculation leaves out thermal and zero-point expansion.", "In our tests on crystals of molecules, so narrow a gap in r²SCAN+rVV10 was typically 25 to 40% narrower than HSE06's, which may itself be too narrow."]}, "run_times": {"this_property": ["HSE06 single point with band energies (62 atoms, 24 k-points, bands at 4 k-points): 63 s on 32 vCPUs (Intel Xeon).", "r²SCAN+rVV10 single point with independent-particle optics (62 atoms, 72 k-points, 243 bands, k·p interpolation between the k-points): 55 s on 16 vCPUs (Intel Xeon).", "r²SCAN+rVV10 single point with independent-particle optics (62 atoms, 72 k-points, 1 k-point for the optics, 74 empty bands): 93 s on 16 vCPUs (Intel Xeon).", "Together these used 73 vCPU-minutes."]}}